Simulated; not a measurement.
{"formula": "Ag6NpCl12", "space_group": "R-3", "property": "magnetic ground state among collinear orders", "method": {"name": "r²SCAN+U (U = 1 eV on Np)", "program": "dft", "known_error": "Our tests don't give its error for the magnetic order of a compound of Np or Pu, and it can choose the wrong order, or give one to a crystal that really has none."}, "notes": ["The moments are spins alone, and a site's is that within a sphere whose radius is about 0.4 of its atom's shortest bond.", "The values with spin–orbit coupling rest on a further run, with no atom moved and the spins started along c. All the others leave it out. A small change in an actinide's spin doesn't show that the coupling matters little.", "The polarisation is averaged over about 0.1 eV.", "The moments on neptunium are the spins alone, without the orbital moment, which opposes the spin and is usually as large or larger. The real moments on neptunium, and their order, may be quite different, or they may vanish."], "caution": "Some of these results are doubtful; see the notes after them.", "structure": {"cell": {"a": 11.512, "c": 12.516}, "sites": [["Ag", "18f", 0.0048, 0.2473, 0.6342], ["Np", "3a", 0, 0, 0], ["Cl", "18f", 0.0031, 0.1892, 0.376], ["Cl", "18f", -0.0045, 0.1818, 0.8775]], "relaxed_in": "r²SCAN+U (U = 1 eV on Np)", "starting_structure": "a calculated one from the Alexandria database"}, "values": {"magnetic_order": "ferromagnetic", "kind_of_order_is_decided_in_this_method": false, "net_moment_μB_per_formula_unit": 2.99, "magnetisation_T": 0.073, "site_moments_μB": {"Np": 2.89}, "spin_polarisation_at_fermi_level_percent": 6, "with_spin_orbit": {"sizes_of_spin_moments_μB": {"Np": 2.74}, "net_spin_moment_μB_per_formula_unit": 2.76}, "without_it_on_the_same_k_points": {"sizes_of_spin_moments_μB": {"Np": 2.88}, "net_spin_moment_μB_per_formula_unit": 2.87}, "list_of_orders": [{"order": "spins opposed in all of the Np–Np pairs at 7.85 Å", "energy_meV_per_magnetic_atom": -1.4}, {"order": "spins opposed in 1/3 of the Np–Np pairs at 7.85 Å", "energy_meV_per_magnetic_atom": -0.1}, {"order": "parallel spins", "energy_meV_per_magnetic_atom": 0}, {"order": "no moments", "energy_meV_per_magnetic_atom": 2294}]}, "ground_state": {"method": "r²SCAN+U", "program": "dft", "energy_above_hull_meV_per_atom": 22}, "notes_on_the_results": {"notes": ["By their coarse meshes of k-points, the list's energies can be several meV off.", "The magnetic order is undecided, since the lowest states are too close to rank with confidence. One of them has opposed spins and no net moment, and the values are for another. The spins lie 7.8 Å or more apart and hardly couple, so they would be paramagnetic at all but the lowest temperatures.", "This is the lowest state found from 14 collinear starts. The list's distances and energies, per Np, are from rougher runs with fewer k-points, on the structure relaxed from parallel spins. With the full k-points, and relaxed only where that promised a gain, the best other state lies 0.1 meV per Np higher.", "The electrons with a U may settle in several states, and this is the lowest that a search found in this cell.", "The ground state's Fermi level lies about 0.3 eV below a gap of about 1.0 eV, with 2 holes between them for every 19 atoms. It isn't a half-metal: the minority spin has a gap of 1.68 eV, but the bands that touch have opposite spins.", "The crystal comes out as a metal with its U, which suits insulators: a U favours moments, and an order of charges or orbitals that would open a gap can be missed."]}}